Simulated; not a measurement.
{"formula": "CoRuRh2", "space_group": "P4/mmm", "property": "optical response and colour of a metal", "method": {"name": "r²SCAN", "program": "dft", "known_error": "In our tests on 21 metals, its reflectance near 633 nm missed the measured one by 4 percentage points in the median, but by 19 to 28 in copper, TiN and AuAl₂, and in an earlier test by 38 in VN."}, "notes": ["The spectrum is that of independent particles, without local fields or spin–orbit coupling. The free electrons' damping isn't calculated, but taken as 0.1 eV. The transitions between bands are smeared by 0.1 eV, and their lifetimes, which would smooth peaks and dips, are left out.", "A reflectance is a flat surface's at normal incidence, and the colour is that of its mirror reflection in daylight. They and ε are means over polarisations. The film is free-standing and has that mean ε, and the sunlight is AM1.5G. The sphere is far smaller than the wavelength, and a value for a range is a mean over photon energy.", "These are the figures of the magnetic order that is given, and can change much with that order. The plasma energy and colour can be far off if the moments are false.", "The lowest plasmon is taken as the first energy at which ε₁ rises through zero with an ε₂ under 2, or under 5 if that zero is sharp. The strongest peak of energy loss can lie far higher. Over 8 eV ε₁ often grazes zero, so the plasmon can be many eV wide, and another zero could have counted. Its energy hasn't been tested against measurement.", "The remaining notes are on the crystal's structure and ground state.", "r²SCAN puts the magnetic metals Cr, Fe and Co too low in energy beside many of their compounds, so one that has been made can seem unstable, most of all where that element is among its competing phases.", "r²SCAN can give a metal moments that are too large, or that the real one lacks, and can choose the wrong order."], "structure": {"cell": {"a": 2.676, "c": 7.341}, "sites": [["Co", "1a", 0, 0, 0], ["Ru", "1b", 0, 0, 0.5], ["Rh", "2h", 0.5, 0.5, 0.244]], "relaxed_in": "r²SCAN", "starting_structure": "a calculated one from the Alexandria database"}, "values": {"unscreened_plasma_energy_of_free_electrons_eV": 6.88, "least_unscreened_plasma_energy_over_polarisations_eV": 5.89, "polarisation_of_plasmon_and_onset": "across c", "lowest_plasmon_eV": 9.27, "interband_onset_eV": null, "reflectance_percent": {"450 nm": 74, "550 nm": 75, "633 nm": 77, "650 nm": 77}, "permittivity_at_633_nm": {"ε1": -28, "ε2": 37}, "interband_ε2": {"0.5 eV": 131, "0.75 eV": 122, "1 eV": 94, "1.25 eV": 74, "1.5 eV": 56, "2 eV": 35, "3 eV": 19, "5 eV": 4.9}, "plasmonic_quality_−ε1/ε2_at_633_nm": 0.75, "colour_CIELAB": {"L*": 90, "a*": 0, "b*": 1, "C*": 2}, "sunlight_absorbed_by_an_opaque_piece_percent": 22, "daylight_through_a_10_nm_film_percent": 10, "width_of_hyperbolic_range_eV": 0.0, "absorption_of_a_small_sphere_in_water_um2_per_um3": {"400 to 700 nm": 7.2, "700 to 1350 nm": 1.8}, "mean_interband_ε2_from_800_to_2500_nm": 94}, "ground_state": {"method": "r²SCAN", "program": "dft", "energy_above_hull_meV_per_atom": 67, "magnetic_order": "ferromagnetic"}, "notes_on_the_results": {"notes": ["The free electrons' plasma energy is 6.88 eV (7.3 across c and 5.9 along c). The plasmon is given for light polarised across c, where the crystal conducts best. With the transitions between bands, the lowest plasmon lies at 9.27 eV, where that polarisation's ε₁ rises through zero and ε₂, with the free electrons' part, is 1.8.", "For light polarised across c, the ε₂ of the transitions between bands is already over 1 at 0.3 eV, the lowest energy that is looked at, so no onset is given. A clear window, in which it stays under 1 just above the plasmon, is looked for only where the plasmon lies under 5 eV.", "At 633 nm, depending on the polarisation, it reflects 78% across c and 75% along c, a contrast of 3 points.", "The absorption of a small sphere of it in water has no strong, clear peak between 0.5 and 5 eV, but rises to 71 μm² per μm³ by 5 eV. The sphere's plasmon needs ε₁ near −3.5 and a small ε₂."]}, "run_times": {"this_property": ["r²SCAN single point with independent-particle optics (4 atoms, 3,888 k-points, 75 bands, k·p interpolation between the k-points, spin-polarised): 4.0 min on 4 vCPUs (Intel Xeon)."]}}